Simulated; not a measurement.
{"formula": "Rb2CoSe2", "space_group": "Ibam", "property": "infrared spectrum", "method": {"name": "r²SCAN+rVV10, from the harmonic vibrations at Γ and the Born charges, with those charges from Berry phases, and with the electronic permittivity in HSE06", "program": "dft", "known_error": "In our tests of r²SCAN on 200 measured infrared and Raman lines of 41 crystals, half of the frequencies were within 1.6% and nine in ten within 7%, soft ones worst, but no intensity was compared with a measurement; none of those tests was on a magnet."}, "notes": ["In our tests HSE06's electronic permittivity was 5% below the measured one in MnO, and 7 to 25% below PBEsol+U's in four oxides.", "By symmetry, the optical modes are 4Ag + 5B1g + 3B2g + 3B3g, seen in Raman spectra alone; 2B1u + 4B2u + 4B3u, seen in infrared spectra alone; and 2Au, seen in neither.", "Only a few kinds of bond are examined in naming a mode's motion, so it may also stretch others.", "The lines are at their harmonic, transverse frequencies. Stability away from Γ wasn't calculated. Intensities are areas, averaged over directions and for a mole of the formula as it's written. A relative one has the largest as 100, and is null where symmetry forbids the line. Brackets give the direction of the field that is absorbed. Only the main shares of the kinetic energy are given.", "The remaining notes are on the crystal's structure and ground state.", "Without a U, the gap in r²SCAN+rVV10 of a compound with moments on an open d shell can be several times too narrow.", "r²SCAN+rVV10 can choose the wrong magnetic order, or give one to a crystal that really has none."], "structure": {"cell": {"a": 7.102, "b": 13.575, "c": 6.419}, "sites": [["Rb", "8j", 0.166, 0.3538, 0], ["Co", "4a", 0, 0, 0.25], ["Se", "8j", 0.1782, 0.099, 0]], "relaxed_in": "r²SCAN+rVV10", "starting_structure": "a calculated one from the Materials Project"}, "values": {"infrared_active_lines": 10, "strongest_line_cm-1": 210, "its_intensity_km_per_mol": 231, "total_intensity_km_per_mol": 498, "highest_polar_longitudinal_frequency_cm-1": 247, "lines": [{"frequency_cm-1": 58, "symmetry": "B1g", "relative_intensity": null, "raman_active": true, "kinetic_energy": "Se 63%, Rb 37%"}, {"frequency_cm-1": 62, "symmetry": "B3u (∥ a)", "relative_intensity": 2, "raman_active": false, "kinetic_energy": "Rb 87%"}, {"frequency_cm-1": 62, "symmetry": "B3g", "relative_intensity": null, "raman_active": true, "kinetic_energy": "Rb 92%"}, {"frequency_cm-1": 65, "symmetry": "Ag", "relative_intensity": null, "raman_active": true, "kinetic_energy": "Rb 72%, Se 28%"}, {"frequency_cm-1": 68, "symmetry": "B1g", "relative_intensity": null, "raman_active": true, "kinetic_energy": "Rb 72%, Se 27%"}, {"frequency_cm-1": 70, "symmetry": "B2u (∥ b)", "relative_intensity": 3, "raman_active": false, "kinetic_energy": "Rb 85%"}, {"frequency_cm-1": 77, "symmetry": "Au", "relative_intensity": null, "raman_active": false, "kinetic_energy": "Rb 97%"}, {"frequency_cm-1": 80, "symmetry": "B2g", "relative_intensity": null, "raman_active": true, "kinetic_energy": "Rb 87%"}, {"frequency_cm-1": 83, "symmetry": "Ag", "relative_intensity": null, "raman_active": true, "kinetic_energy": "Rb 75%, Se 25%"}, {"frequency_cm-1": 84, "symmetry": "B1u (∥ c)", "relative_intensity": 14, "raman_active": false, "kinetic_energy": "Rb 56%, Se 28%, Co 16%"}, {"frequency_cm-1": 85, "symmetry": "B1g", "relative_intensity": null, "raman_active": true, "kinetic_energy": "Rb 84%"}, {"frequency_cm-1": 90, "symmetry": "B2u (∥ b)", "relative_intensity": 0, "raman_active": false, "kinetic_energy": "Se 81%"}, {"frequency_cm-1": 93, "symmetry": "B3u (∥ a)", "relative_intensity": 20, "raman_active": false, "kinetic_energy": "Se 60%, Rb 40%"}, {"frequency_cm-1": 101, "symmetry": "B2g", "relative_intensity": null, "raman_active": true, "kinetic_energy": "Se 49%, Co 40%"}, {"frequency_cm-1": 102, "symmetry": "B3g", "relative_intensity": null, "raman_active": true, "kinetic_energy": "Se 55%, Co 38%"}, {"frequency_cm-1": 104, "symmetry": "Ag", "relative_intensity": null, "raman_active": true, "kinetic_energy": "Rb 52%, Se 48%"}, {"frequency_cm-1": 108, "symmetry": "B2u (∥ b)", "relative_intensity": 19, "raman_active": false, "kinetic_energy": "Rb 66%, Se 29%"}, {"frequency_cm-1": 108, "symmetry": "B3u (∥ a)", "relative_intensity": 7, "raman_active": false, "kinetic_energy": "Se 56%, Rb 29%"}, {"frequency_cm-1": 118, "symmetry": "B1g", "relative_intensity": null, "raman_active": true, "kinetic_energy": "Se 61%, Co 32%"}, {"frequency_cm-1": 160, "symmetry": "Au", "relative_intensity": null, "raman_active": false, "kinetic_energy": "Se 97%"}, {"frequency_cm-1": 179, "symmetry": "Ag", "relative_intensity": null, "raman_active": true, "kinetic_energy": "Se 100%"}, {"frequency_cm-1": 185, "symmetry": "B3g", "relative_intensity": null, "raman_active": true, "kinetic_energy": "Co 62%, Se 36%", "motion": "stretches Co–Se"}, {"frequency_cm-1": 187, "symmetry": "B2g", "relative_intensity": null, "raman_active": true, "kinetic_energy": "Co 59%, Se 40%", "motion": "stretches Co–Se"}, {"frequency_cm-1": 210, "symmetry": "B1u (∥ c)", "relative_intensity": 100, "raman_active": false, "kinetic_energy": "Co 69%, Se 31%", "motion": "stretches Co–Se"}, {"frequency_cm-1": 213, "symmetry": "B3u (∥ a)", "relative_intensity": 23, "raman_active": false, "kinetic_energy": "Co 63%, Se 36%", "motion": "stretches Co–Se"}, {"frequency_cm-1": 219, "symmetry": "B2u (∥ b)", "relative_intensity": 27, "raman_active": false, "kinetic_energy": "Co 62%, Se 37%", "motion": "stretches Co–Se"}, {"frequency_cm-1": 235, "symmetry": "B1g", "relative_intensity": null, "raman_active": true, "kinetic_energy": "Co 64%, Se 35%", "motion": "stretches Co–Se"}]}, "ground_state": {"method": "r²SCAN+rVV10", "program": "dft", "energy_above_hull_meV_per_atom": 0, "magnetic_order": "antiferromagnetic"}, "notes_on_the_results": {"notes": ["The Born charges, as means over directions and each element's atoms, are 1.12 for Rb, 1.46 for Co and −1.85 for Se. A line's dipole needn't follow from the mean Born charges, since their principal values run from 0.88 to 2.54 for Co and from −2.32 to −1.11 for Se."]}, "run_times": {"this_property": ["r²SCAN+rVV10 finite-difference Γ-point phonons with their ground state (10 atoms, 48 k-points, spin-polarised): 2.0 min on 16 vCPUs (AMD EPYC).", "r²SCAN+rVV10 single point with Berry-phase polarisation, 11 runs (10 atoms, 5×5×5 k-mesh, spin-polarised): 23 to 66 s each on 16 vCPUs (Intel Xeon), summing to 9.5 min.", "HSE06 single point (10 atoms, 16 k-points, spin-polarised): 75 s on 16 vCPUs (Intel Xeon).", "HSE06 DFPT permittivity and Born charges with their ground state (10 atoms, 16 k-points, further k-points of its own for the field's response, spin-polarised): 5.0 min on 32 vCPUs (Intel Xeon).", "Together these used 6.1 vCPU-hours."]}}